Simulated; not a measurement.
{"title": "On bare bixbyite Y₂O₃(111), one Y atom takes 2 dmae", "sort": "removal by an acid", "process": "A model of a step in thermal atomic layer etching. Materials and reagents are varied systematically, so this pair needn't be a known or workable etch.", "surface": "bare bixbyite Y₂O₃(111). The reacting atom is one of the top Y atoms, chosen for its low coordination. It starts with 5 O as neighbours.", "notation": "Each energy is that of its equation's right side less the left, so it's negative where energy is released. What isn't in square brackets is a gas. dmae is 2-dimethylaminoethoxide.", "series": [{"series": "On oxides, a metal atom takes 2 dmae", "what_changes": "the surface", "here": "bare bixbyite Y₂O₃(111)"}, {"series": "On the (111) face of a bixbyite oxide, a metal atom takes 2 dmae", "what_changes": "the compound", "here": "Y₂O₃"}, {"series": "On bare bixbyite Y₂O₃(111), one Y atom takes 2 of an anionic ligand", "what_changes": "the ligand", "here": "dmae"}, {"series": "On bare bixbyite Y₂O₃(111), one Y atom takes one dmae after another", "what_changes": "their number", "here": 2}], "method": {"slab": "The slab was cut from the bulk crystal, with 3 trilayers, of which the lowest is held. Its back is bare and relaxed. For this record DFT relaxed all but the 40 held atoms of the slab's 120 (Y₄₈O₇₂), in a periodic cell of 14.97 by 14.97 Å at 120° (1.94 nm²) that is 27.5 Å high.", "dft": "Plane-wave PAW DFT in our DFT code, with a cutoff of 570 eV (around which the plane waves fade out), the Γ point alone, Gaussian smearing of 0.02 eV and a dipole correction. Each gas is one molecule in a box, at the same cutoff. Structures were converged on r²SCAN+rVV10's own forces, to 0.03 eV/Å unless a doubt says otherwise, by our optimiser, in which a learned potential only chooses the next point. Each energy is then a single point with a search for lower electronic states, magnetic ones included. The values in HSE06-D3(BJ), rev-vdW-DF2, RPBE and ωB97M-V are such single points on r²SCAN+rVV10's structures, and not those methods' own minima or saddles. RPBE has no dispersion term, so can put a state that dispersion binds, as it does a large adsorbed molecule, far too high.", "search": "Each changed surface was searched with the potential PET-MAD-S 1.6, learned from r²SCAN without spin, with D3(BJ) added, in 432 to 768 relaxations from random starts, short hot dynamics, ligands placed anew, hops of anions and hops of protons. Only forms in which every ligand is whole and bonded to the reacting atom, and no other metal atom has moved by over 1.6 Å, were counted. Those counts include a deeper search, from new starts and with more moves of anions, for the surface with 1 dmae on its Y atom and 1 H on its O atoms and the surface with 2 dmae on its Y atom and 2 H on its O atoms. Molecules' shapes and spins were searched with the learned potential OrbMol-v2. DFT relaxed the lowest one or few of each, and its own lowest is given. A lower form may exist."}, "known_errors": ["This sort missed our check against whether acetylacetone etches oxide powders continuously, a little or not at all, which tests only an order. Over 9 cases, the energy of an atom's whole removal from one flat face in r²SCAN+rVV10 put 7 of 20 like pairs (35%) in the measured order, where the mark was 75% and chance gives 50%. So these energies alone don't tell which oxides an acid etches. No other acid was tested. Split afterwards, 4 of 6 pairs of one valence were right, but only 3 of the other 14. The likely reason is that these energies lack the entropy of the gas that is used up, and so favour a metal that takes more ligands.", "A search with twice the effort and another seed led DFT to a form of one of the changed surfaces over 0.1 eV lower in 11 of 46 repeated cases (by up to 1.33 eV). Those repeats were made without any deeper search. On halides, slabs with 1.5 to 2.1 times the atoms changed 12 cases' energies by 0.076 eV on average (2.1% of their mean size), and by at most 0.22. VASP, on the same structures and where it found the same total moments, changed 26 cases' energies by 0.035 eV on average (1.3% of their mean size), and by at most 0.18. A finer k-mesh changed 24 cases' energies by 0.007 eV on average (0.2% of their mean size), and by at most 0.08.", "With two or more ligands on the atom, one search alone can miss a far lower form. ", "Molecules and crystals passed our check of the changes between like cases, against measured or tabulated enthalpies, which include the vibrations that these energies lack. r²SCAN+rVV10's mean errors, with their shares of the enthalpies' mean size, were 0.17 eV (5%) for 19 sublimations of halides, 0.10 eV (9%) for 13 gaseous dimers and adducts, 0.31 eV (33%) for 9 gas reactions that each exchange two to four F for Cl (half of it from InF₃ alone) and 0.33 eV (35%) for 4 reactions that form gaseous acetylacetonates. In the first two groups its values mostly lie above the enthalpies. On r²SCAN+rVV10's structures the four shares were 4, 8, 50 and 52% in HSE06-D3(BJ); 11, 10, 39 and 46% in rev-vdW-DF2; 43, 42, 41 and 53% in RPBE; 4, 5, 35 and 24% in ωB97M-V.", "Energies are electronic ones, extrapolated to no smearing, with no zero-point, thermal or entropy terms and no spin–orbit coupling. They hold for this slab and coverage, and the slab's size wasn't varied for this case.", "These are differences between minima. No barrier was calculated, nor any decomposition of the ligands, and each gas is the one written molecule, though some would condense or form larger ones."], "values": [{"quantity": "energy to take up the last ligand from its acid", "definition": "[the surface with 1 dmae on its Y atom and 1 H on its O atoms] + Hdmae → [the surface with 2 dmae on its Y atom and 2 H on its O atoms]", "eV": {"r²SCAN+rVV10": -2.14, "HSE06-D3(BJ)": -2.16, "rev-vdW-DF2": -1.89, "RPBE": -0.69, "ωB97M-V": -2.2}, "agreement": "The 4 methods with dispersion agree on the sign, and span 0.31 eV, or 14% of r²SCAN+rVV10's value. RPBE, without dispersion, has the same sign as r²SCAN+rVV10."}], "notes": ["In the search for the surface with 1 dmae on its Y atom and 1 H on its O atoms, the learned potential met a form 0.18 eV below its own lowest, in which a ligand was no longer bonded to the reacting atom, and which DFT didn't calculate. That form was passed over, so the state may be metastable.", "With 1 dmae, 1 of the surface's own O has changed site. That state's energy includes this, on which the methods can differ much.", "In the search for the surface with 2 dmae on its Y atom and 2 H on its O atoms, the learned potential met a form 1.02 eV below its own lowest, in which a ligand was no longer bonded to the reacting atom, and which DFT didn't calculate. That form was passed over, so the state may be metastable.", "With 2 dmae, 2 of the surface's own O have changed site. That state's energy includes this, on which the methods can differ much."], "states": {"about": "All of these are r²SCAN+rVV10's, unless a key names another method. An atom's number is its place in the cell, and a bonded neighbour is any atom within about 1.3 times the sum of the covalent radii. A slab's gap and edges are those of the whole thin slab at its k-points, surface states and underside included, so they aren't the material's own. The dipole is the whole cell's, and is positive where its positive end is on top. Numbers differ from state to state. Positions are those of the reacting atom, its ligands and their bonded neighbours, or of the atoms around a vacancy, with the vacuum along +z.", "each": [{"state": "the starting surface", "formula": "Y₄₈O₇₂", "bonded_neighbours_Å": {"Y106": "O115 2.18, O80 2.20, O111 2.24, O109 2.24, O88 2.40"}, "bonds_that_tie_it_to_the_surface_Å": {"Y106": [2.18, 2.2, 2.24, 2.24, 2.4]}, "bader_charges_e": {"Y106": 2.19}, "gap_eV": {"r²SCAN+rVV10": 3.51, "HSE06-D3(BJ)": 4.38}, "band_edges_from_the_vacuum_eV": {"r²SCAN+rVV10": {"highest_filled": -5.7, "lowest_empty": -2.19}, "HSE06-D3(BJ)": {"highest_filled": -6.37, "lowest_empty": -1.99}}, "dipole_e_Å": 0.0, "positions_Å": "O80 9.28 3.36 11.06; O88 9.46 0.75 12.39; Y106 9.36 3.00 13.22; O109 7.29 2.23 13.59; O111 9.39 5.20 13.59; O115 11.37 2.33 13.72"}, {"state": "the surface with 1 dmae on its Y atom and 1 H on its O atoms", "formula": "Y₄₈C₄H₁₁NO₇₃", "other_starts_relaxed_by_dft_lie_higher_by_eV": [0.1, 0.27, 0.35, 0.37], "bonded_neighbours_Å": {"Y106": "O109 2.16, O80 2.24, O111 2.25, O88 2.30, O122 2.41, N125 2.61", "H121": "O115 0.96"}, "bonds_that_tie_it_to_the_surface_Å": {"Y106": [2.16, 2.24, 2.25, 2.3]}, "ligands'_bonds_to_metal_atoms_Å": ["dmae: O122–Y98 2.45, O122–Y103 2.45, O122–Y106 2.41, N125–Y106 2.61"], "rise_from_its_starting_place_Å": 0.05, "bader_charges_e": {"Y106": 2.2, "O122": -1.3, "N125": -1.08, "sum over the ligands": -0.8}, "gap_eV": {"r²SCAN+rVV10": 3.48, "HSE06-D3(BJ)": 4.35}, "dipole_e_Å": 0.52}, {"state": "the surface with 2 dmae on its Y atom and 2 H on its O atoms", "formula": "Y₄₈C₈H₂₂N₂O₇₄", "other_starts_relaxed_by_dft_lie_higher_by_eV": [0.0, 0.23], "bonded_neighbours_Å": {"Y106": "O115 2.08, O80 2.13, O109 2.22, O122 2.39, O139 2.40, C123 3.00", "H121": "O111 0.96", "H138": "O88 0.96"}, "bonds_that_tie_it_to_the_surface_Å": {"Y106": [2.08, 2.13, 2.22]}, "ligands'_bonds_to_metal_atoms_Å": ["dmae: O122–Y101 2.58, O122–Y104 2.50, O122–Y106 2.39, N125–Y104 2.70", "dmae: O139–Y99 2.55, O139–Y106 2.40, O139–Y107 2.51, N142–Y99 2.60"], "rise_from_its_starting_place_Å": -0.04, "bader_charges_e": {"Y106": 2.17, "O122": -1.3, "N125": -1.07, "O139": -1.31, "N142": -1.08, "sum over the ligands": -1.63}, "gap_eV": {"r²SCAN+rVV10": 3.56, "HSE06-D3(BJ)": 4.42}, "band_edges_from_the_vacuum_eV": {"r²SCAN+rVV10": {"highest_filled": -4.8, "lowest_empty": -1.25}, "HSE06-D3(BJ)": {"highest_filled": -5.45, "lowest_empty": -1.03}}, "dipole_e_Å": 0.96, "positions_Å": "O80 9.29 3.41 11.12; O88 16.80 5.27 14.36; Y99 7.39 -0.15 13.02; Y101 11.38 6.69 13.10; Y104 7.58 6.70 13.31; Y106 9.44 2.90 13.18; Y107 5.25 3.41 13.18; O109 9.40 0.81 12.44; O111 11.24 8.82 14.37; O115 11.36 2.33 13.77; H121 11.39 8.96 15.31; O122 9.47 5.17 13.93; C123 9.83 4.99 15.29; C124 9.52 6.23 16.12; N125 8.14 6.69 15.95; C126 7.18 5.76 16.55; C127 7.98 8.01 16.58; H128 10.90 4.77 15.38; H129 9.30 4.13 15.73; H130 10.17 7.05 15.79; H131 9.75 6.03 17.18; H132 7.38 5.63 17.63; H133 7.23 4.80 16.06; H134 6.17 6.15 16.41; H135 8.13 7.94 17.67; H136 8.72 8.70 16.17; H137 7.00 8.41 16.35; H138 16.68 5.34 15.31; O139 7.29 2.20 14.00; C140 7.10 2.18 15.40; C141 6.87 0.79 15.97; N142 7.91 -0.18 15.57; C143 9.24 0.20 16.04; C144 7.55 -1.49 16.12; H145 6.21 2.78 15.69; H146 7.94 2.66 15.92; H147 5.91 0.41 15.59; H148 6.81 0.87 17.07; H149 9.59 1.12 15.57; H150 9.95 -0.59 15.79; H151 9.27 0.34 17.13; H152 8.27 -2.24 15.78; H153 7.54 -1.48 17.22; H154 6.55 -1.76 15.75"}, {"state": "Hdmae", "formula": "C₄H₁₁NO", "bonded_neighbours_Å": {"H1": "O2 0.97"}, "bader_charges_e": {"H1": 0.57, "O2": -1.14, "N5": -1.05}}]}, "run_times": ["r²SCAN+rVV10 relaxation in our DFT code, with the learned potential PET-MAD choosing the steps, 11 runs (120 to 154 atoms): 65 to 577 s each on 16 vCPUs (AMD EPYC, Intel Xeon).", "r²SCAN+rVV10 single point in our DFT code, with a search for lower electronic states, 11 runs (120 to 154 atoms): 198 to 410 s each on 16 vCPUs (AMD EPYC, AMD EPYC 9755, Intel Xeon, Intel Xeon 6975P-C, Intel Xeon Platinum 8488C).", "search for low forms with the learned potential PET-MAD and D3(BJ), 6 runs (122 to 154 atoms): 1,644 to 7,709 s each on 16 vCPUs (AMD EPYC, Intel Xeon).", "search for low forms with the learned potential PET-MAD and D3(BJ) (120 atoms): 2,345 s on 32 vCPUs (AMD EPYC).", "rev-vdW-DF2 single point in our DFT code, with a search for lower electronic states, 3 runs (120 to 154 atoms): 75 to 165 s each on 16 vCPUs (AMD EPYC, AMD EPYC 9755, Intel Xeon 6975P-C).", "RPBE single point in our DFT code, with a search for lower electronic states, 3 runs (120 to 154 atoms): 60 to 138 s each on 16 vCPUs (AMD EPYC, AMD EPYC 9755, Intel Xeon Platinum 8488C).", "HSE06-D3(BJ) single point in our DFT code, with a search for lower electronic states (120 atoms): 18 s on one H200.", "ωB97M-V single point in our DFT code, with a search for lower electronic states (120 atoms): 44 s on one H200.", "HSE06-D3(BJ) single point in our DFT code, with a search for lower electronic states, 2 runs (137 to 154 atoms): 29 to 33 s each on one H100.", "ωB97M-V single point in our DFT code, with a search for lower electronic states, 2 runs (137 to 154 atoms): 62 to 79 s each on one H100.", "search for a molecule's low forms with the learned potential OrbMol-v2 (17 atoms): 43 s on 8 vCPUs (AMD EPYC).", "r²SCAN+rVV10 relaxation of a molecule in our DFT code, with the learned potential OrbMol-v2 choosing the steps (17 atoms): 22 s on 16 vCPUs (AMD EPYC).", "r²SCAN+rVV10 single point of a molecule in our DFT code, with a search for lower electronic states (17 atoms): 51 s on 8 vCPUs (AMD EPYC).", "rev-vdW-DF2 single point of a molecule in our DFT code, with a search for lower electronic states (17 atoms): 31 s on 8 vCPUs (AMD EPYC).", "RPBE single point of a molecule in our DFT code, with a search for lower electronic states (17 atoms): 18 s on 8 vCPUs (AMD EPYC).", "HSE06-D3(BJ) single point of a molecule in our DFT code, with a search for lower electronic states (17 atoms): 17 s on one H200.", "ωB97M-V single point of a molecule in our DFT code, with a search for lower electronic states (17 atoms): 19 s on one H200."]}